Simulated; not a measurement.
{"series": "on α-cristobalite SiO₂(101) with 4.9 single silanols per nm²: first Si₃H₈ binds at O–H and loses SiH₃ as SiH₄; and in this step HY replaces the grafted group's SiH₃ with Y, releasing SiH₄", "what_changes": "the molecule HY", "about": "These values are gathered from the members' own records, and the series may have further members that aren't given here. A pair of members is compared in the methods that have both. The methods disagree on it if two put it in opposite orders, each by more than any stated margin, and it's otherwise too close to tell if one is within that margin. Signs are counted likewise. A percentage is null where the mean size is within the margin. Agreement between methods doesn't show that they're right.", "quantities": [{"quantity": "the barrier from the lowest earlier minimum on the surface to the saddle, in eV", "methods_and_checks": ["Plane-wave PAW DFT on slabs in VASP 6.6.1, with no zero-point terms. A learned potential proposed the structures, r²SCAN+rVV10 converged them, and any other method is a single point on those. This sort of step missed our check against measurements. Against 4 measured apparent activation energies, of silanes with silica's OH and of water with Al–CH₃, with zero-point terms added, r²SCAN+rVV10 was off by 0.27 eV on average (31% of their mean size), and too low in 2. On the same structures the error was 0.26 eV (30%) in HSE06-D3(BJ), 0.28 eV (33%) in rev-vdW-DF2, 0.48 eV (56%) in RPBE. Of 5 differences over 0.3 eV between those cases, r²SCAN+rVV10 had the right sign in 3, and was off by 0.45 eV (55%) on average. One reference was measured in supercritical CO₂, and one is our slope through two measured rates. No barrier of a metal precursor, or on a nitride, was checked. As a rough test of energies, one molecule's ligand exchanges in r²SCAN+rVV10 released this share of a whole cycle's measured heat, which includes the film's condensation: 72% for Al₂O₃. These checks, and any counts of repeated searches, are from calculations in our DFT code, another code. On our DFT code's structures for 81 cases, VASP's barriers and energies differed from that code's by a mean 0.016 eV in r²SCAN+rVV10 (1.4% of their mean size), by 0.009 eV or less in HSE06-D3(BJ) and RPBE (under 1%), and by 0.031 eV in rev-vdW-DF2 (3%). In the 38 quickest of 64 cases that were repeated whole, r²SCAN+rVV10's values differed by a median 0.013 eV (1%). But three of those searches ended with another path or site, and had values up to fourfold, or 1.5 eV, apart. RPBE has no dispersion term, so can put a state that dispersion binds, as it does a large adsorbed molecule, far too high. The methods' agreement is therefore also counted without it. A value “on a cluster” is a hybrid's on the slab, corrected to the named method on a cluster that is cut from it, and so isn't independent of that hybrid's."], "members": [{"member": "H₂O", "r²SCAN+rVV10": 1.5, "CCSD(T) on a cluster": 1.73, "HSE06-D3(BJ)": 1.56, "rev-vdW-DF2": 1.48, "RPBE": 1.58, "ωB97M-V on a cluster": 1.58}, {"member": "NH₃", "note": "Its own record lists a doubt.", "r²SCAN+rVV10": 1.64, "CCSD(T) on a cluster": 1.75, "HSE06-D3(BJ)": 1.58, "rev-vdW-DF2": 1.63, "RPBE": 1.71, "ωB97M-V on a cluster": 1.64}], "agreement": {"margin": 0.03, "all methods but CCSD(T) on a cluster and RPBE and ωB97M-V on a cluster": {"on_each_member's_sign": {"agree": 2, "disagree": 0}, "on_each_pair's_order": {"agree": 0, "disagree": 0, "too_close_to_tell": 1}}, "all methods": {"on_each_member's_sign": {"agree": 2, "disagree": 0}, "on_each_pair's_order": {"agree": 0, "disagree": 0, "too_close_to_tell": 1}}, "HSE06-D3(BJ) against r²SCAN+rVV10": {"on_each_member's_sign": {"agree": 2, "disagree": 0}, "on_each_pair's_order": {"agree": 0, "disagree": 0, "too_close_to_tell": 1}, "mean_difference": 0.0, "mean_absolute_difference_as_percent_of_the_mean_size": 3.8, "mean_absolute_difference_in_changes_between_members_as_percent_of_their_mean_size": 85.7}, "rev-vdW-DF2 against r²SCAN+rVV10": {"on_each_member's_sign": {"agree": 2, "disagree": 0}, "on_each_pair's_order": {"agree": 1, "disagree": 0}, "mean_difference": -0.015, "mean_absolute_difference_as_percent_of_the_mean_size": 1.0, "mean_absolute_difference_in_changes_between_members_as_percent_of_their_mean_size": 7.1}, "CCSD(T) on a cluster against r²SCAN+rVV10": {"on_each_member's_sign": {"agree": 2, "disagree": 0}, "on_each_pair's_order": {"agree": 0, "disagree": 0, "too_close_to_tell": 1}, "mean_difference": 0.17, "mean_absolute_difference_as_percent_of_the_mean_size": 10.8, "mean_absolute_difference_in_changes_between_members_as_percent_of_their_mean_size": 85.7}, "RPBE against r²SCAN+rVV10": {"on_each_member's_sign": {"agree": 2, "disagree": 0}, "on_each_pair's_order": {"agree": 1, "disagree": 0}, "mean_difference": 0.075, "mean_absolute_difference_as_percent_of_the_mean_size": 4.8, "mean_absolute_difference_in_changes_between_members_as_percent_of_their_mean_size": 7.1}, "ωB97M-V on a cluster against r²SCAN+rVV10": {"on_each_member's_sign": {"agree": 2, "disagree": 0}, "on_each_pair's_order": {"agree": 1, "disagree": 0}, "mean_difference": 0.04, "mean_absolute_difference_as_percent_of_the_mean_size": 2.5, "mean_absolute_difference_in_changes_between_members_as_percent_of_their_mean_size": 57.1}}}, {"quantity": "the largest rise on the whole way from the reactants to the products, any desorption included, in eV", "methods_and_checks": ["Plane-wave PAW DFT on slabs in VASP 6.6.1, with no zero-point terms. A learned potential proposed the structures, r²SCAN+rVV10 converged them, and any other method is a single point on those. This sort of step missed our check against measurements. Against 4 measured apparent activation energies, of silanes with silica's OH and of water with Al–CH₃, with zero-point terms added, r²SCAN+rVV10 was off by 0.27 eV on average (31% of their mean size), and too low in 2. On the same structures the error was 0.26 eV (30%) in HSE06-D3(BJ), 0.28 eV (33%) in rev-vdW-DF2, 0.48 eV (56%) in RPBE. Of 5 differences over 0.3 eV between those cases, r²SCAN+rVV10 had the right sign in 3, and was off by 0.45 eV (55%) on average. One reference was measured in supercritical CO₂, and one is our slope through two measured rates. No barrier of a metal precursor, or on a nitride, was checked. As a rough test of energies, one molecule's ligand exchanges in r²SCAN+rVV10 released this share of a whole cycle's measured heat, which includes the film's condensation: 72% for Al₂O₃. These checks, and any counts of repeated searches, are from calculations in our DFT code, another code. On our DFT code's structures for 81 cases, VASP's barriers and energies differed from that code's by a mean 0.016 eV in r²SCAN+rVV10 (1.4% of their mean size), by 0.009 eV or less in HSE06-D3(BJ) and RPBE (under 1%), and by 0.031 eV in rev-vdW-DF2 (3%). In the 38 quickest of 64 cases that were repeated whole, r²SCAN+rVV10's values differed by a median 0.013 eV (1%). But three of those searches ended with another path or site, and had values up to fourfold, or 1.5 eV, apart. RPBE has no dispersion term, so can put a state that dispersion binds, as it does a large adsorbed molecule, far too high. The methods' agreement is therefore also counted without it. A value “on a cluster” is a hybrid's on the slab, corrected to the named method on a cluster that is cut from it, and so isn't independent of that hybrid's."], "members": [{"member": "H₂O", "r²SCAN+rVV10": 1.5, "CCSD(T) on a cluster": 1.73, "HSE06-D3(BJ)": 1.56, "rev-vdW-DF2": 1.48, "RPBE": 1.58, "ωB97M-V on a cluster": 1.58}, {"member": "NH₃", "note": "Its own record lists a doubt.", "r²SCAN+rVV10": 1.64, "CCSD(T) on a cluster": 1.75, "HSE06-D3(BJ)": 1.58, "rev-vdW-DF2": 1.63, "RPBE": 1.71, "ωB97M-V on a cluster": 1.64}], "agreement": {"margin": 0.03, "all methods but CCSD(T) on a cluster and RPBE and ωB97M-V on a cluster": {"on_each_member's_sign": {"agree": 2, "disagree": 0}, "on_each_pair's_order": {"agree": 0, "disagree": 0, "too_close_to_tell": 1}}, "all methods": {"on_each_member's_sign": {"agree": 2, "disagree": 0}, "on_each_pair's_order": {"agree": 0, "disagree": 0, "too_close_to_tell": 1}}, "HSE06-D3(BJ) against r²SCAN+rVV10": {"on_each_member's_sign": {"agree": 2, "disagree": 0}, "on_each_pair's_order": {"agree": 0, "disagree": 0, "too_close_to_tell": 1}, "mean_difference": 0.0, "mean_absolute_difference_as_percent_of_the_mean_size": 3.8, "mean_absolute_difference_in_changes_between_members_as_percent_of_their_mean_size": 85.7}, "rev-vdW-DF2 against r²SCAN+rVV10": {"on_each_member's_sign": {"agree": 2, "disagree": 0}, "on_each_pair's_order": {"agree": 1, "disagree": 0}, "mean_difference": -0.015, "mean_absolute_difference_as_percent_of_the_mean_size": 1.0, "mean_absolute_difference_in_changes_between_members_as_percent_of_their_mean_size": 7.1}, "CCSD(T) on a cluster against r²SCAN+rVV10": {"on_each_member's_sign": {"agree": 2, "disagree": 0}, "on_each_pair's_order": {"agree": 0, "disagree": 0, "too_close_to_tell": 1}, "mean_difference": 0.17, "mean_absolute_difference_as_percent_of_the_mean_size": 10.8, "mean_absolute_difference_in_changes_between_members_as_percent_of_their_mean_size": 85.7}, "RPBE against r²SCAN+rVV10": {"on_each_member's_sign": {"agree": 2, "disagree": 0}, "on_each_pair's_order": {"agree": 1, "disagree": 0}, "mean_difference": 0.075, "mean_absolute_difference_as_percent_of_the_mean_size": 4.8, "mean_absolute_difference_in_changes_between_members_as_percent_of_their_mean_size": 7.1}, "ωB97M-V on a cluster against r²SCAN+rVV10": {"on_each_member's_sign": {"agree": 2, "disagree": 0}, "on_each_pair's_order": {"agree": 1, "disagree": 0}, "mean_difference": 0.04, "mean_absolute_difference_as_percent_of_the_mean_size": 2.5, "mean_absolute_difference_in_changes_between_members_as_percent_of_their_mean_size": 57.1}}}, {"quantity": "the saddle's energy from the gas, in eV", "methods_and_checks": ["Plane-wave PAW DFT on slabs in VASP 6.6.1, with no zero-point terms. A learned potential proposed the structures, r²SCAN+rVV10 converged them, and any other method is a single point on those. This sort of step missed our check against measurements. Against 4 measured apparent activation energies, of silanes with silica's OH and of water with Al–CH₃, with zero-point terms added, r²SCAN+rVV10 was off by 0.27 eV on average (31% of their mean size), and too low in 2. On the same structures the error was 0.26 eV (30%) in HSE06-D3(BJ), 0.28 eV (33%) in rev-vdW-DF2, 0.48 eV (56%) in RPBE. Of 5 differences over 0.3 eV between those cases, r²SCAN+rVV10 had the right sign in 3, and was off by 0.45 eV (55%) on average. One reference was measured in supercritical CO₂, and one is our slope through two measured rates. No barrier of a metal precursor, or on a nitride, was checked. As a rough test of energies, one molecule's ligand exchanges in r²SCAN+rVV10 released this share of a whole cycle's measured heat, which includes the film's condensation: 72% for Al₂O₃. These checks, and any counts of repeated searches, are from calculations in our DFT code, another code. On our DFT code's structures for 81 cases, VASP's barriers and energies differed from that code's by a mean 0.016 eV in r²SCAN+rVV10 (1.4% of their mean size), by 0.009 eV or less in HSE06-D3(BJ) and RPBE (under 1%), and by 0.031 eV in rev-vdW-DF2 (3%). In the 38 quickest of 64 cases that were repeated whole, r²SCAN+rVV10's values differed by a median 0.013 eV (1%). But three of those searches ended with another path or site, and had values up to fourfold, or 1.5 eV, apart. RPBE has no dispersion term, so can put a state that dispersion binds, as it does a large adsorbed molecule, far too high. The methods' agreement is therefore also counted without it. A value “on a cluster” is a hybrid's on the slab, corrected to the named method on a cluster that is cut from it, and so isn't independent of that hybrid's."], "members": [{"member": "H₂O", "r²SCAN+rVV10": 0.77, "CCSD(T) on a cluster": 1.02, "HSE06-D3(BJ)": 0.84, "rev-vdW-DF2": 0.81, "RPBE": 1.26, "ωB97M-V on a cluster": 0.87}, {"member": "NH₃", "note": "Its own record lists a doubt.", "r²SCAN+rVV10": 0.85, "CCSD(T) on a cluster": 1.0, "HSE06-D3(BJ)": 0.82, "rev-vdW-DF2": 0.87, "RPBE": 1.3, "ωB97M-V on a cluster": 0.89}], "agreement": {"margin": 0.03, "all methods but CCSD(T) on a cluster and RPBE and ωB97M-V on a cluster": {"on_each_member's_sign": {"agree": 2, "disagree": 0}, "on_each_pair's_order": {"agree": 0, "disagree": 0, "too_close_to_tell": 1}}, "all methods": {"on_each_member's_sign": {"agree": 2, "disagree": 0}, "on_each_pair's_order": {"agree": 0, "disagree": 0, "too_close_to_tell": 1}}, "HSE06-D3(BJ) against r²SCAN+rVV10": {"on_each_member's_sign": {"agree": 2, "disagree": 0}, "on_each_pair's_order": {"agree": 0, "disagree": 0, "too_close_to_tell": 1}, "mean_difference": 0.02, "mean_absolute_difference_as_percent_of_the_mean_size": 6.2, "mean_absolute_difference_in_changes_between_members_as_percent_of_their_mean_size": 125.0}, "rev-vdW-DF2 against r²SCAN+rVV10": {"on_each_member's_sign": {"agree": 2, "disagree": 0}, "on_each_pair's_order": {"agree": 1, "disagree": 0}, "mean_difference": 0.03, "mean_absolute_difference_as_percent_of_the_mean_size": 3.7, "mean_absolute_difference_in_changes_between_members_as_percent_of_their_mean_size": 25.0}, "CCSD(T) on a cluster against r²SCAN+rVV10": {"on_each_member's_sign": {"agree": 2, "disagree": 0}, "on_each_pair's_order": {"agree": 0, "disagree": 0, "too_close_to_tell": 1}, "mean_difference": 0.2, "mean_absolute_difference_as_percent_of_the_mean_size": 24.7, "mean_absolute_difference_in_changes_between_members_as_percent_of_their_mean_size": 125.0}, "RPBE against r²SCAN+rVV10": {"on_each_member's_sign": {"agree": 2, "disagree": 0}, "on_each_pair's_order": {"agree": 1, "disagree": 0}, "mean_difference": 0.47, "mean_absolute_difference_as_percent_of_the_mean_size": 58.0, "mean_absolute_difference_in_changes_between_members_as_percent_of_their_mean_size": 50.0}, "ωB97M-V on a cluster against r²SCAN+rVV10": {"on_each_member's_sign": {"agree": 2, "disagree": 0}, "on_each_pair's_order": {"agree": 0, "disagree": 0, "too_close_to_tell": 1}, "mean_difference": 0.07, "mean_absolute_difference_as_percent_of_the_mean_size": 8.6, "mean_absolute_difference_in_changes_between_members_as_percent_of_their_mean_size": 75.0}}}, {"quantity": "the adsorption energy, in eV", "methods_and_checks": ["Plane-wave PAW DFT on slabs in VASP 6.6.1, with no zero-point terms. A learned potential proposed the structures, r²SCAN+rVV10 converged them, and any other method is a single point on those. This sort of step missed our check against measurements. Against 4 measured apparent activation energies, of silanes with silica's OH and of water with Al–CH₃, with zero-point terms added, r²SCAN+rVV10 was off by 0.27 eV on average (31% of their mean size), and too low in 2. On the same structures the error was 0.26 eV (30%) in HSE06-D3(BJ), 0.28 eV (33%) in rev-vdW-DF2, 0.48 eV (56%) in RPBE. Of 5 differences over 0.3 eV between those cases, r²SCAN+rVV10 had the right sign in 3, and was off by 0.45 eV (55%) on average. One reference was measured in supercritical CO₂, and one is our slope through two measured rates. No barrier of a metal precursor, or on a nitride, was checked. As a rough test of energies, one molecule's ligand exchanges in r²SCAN+rVV10 released this share of a whole cycle's measured heat, which includes the film's condensation: 72% for Al₂O₃. These checks, and any counts of repeated searches, are from calculations in our DFT code, another code. On our DFT code's structures for 81 cases, VASP's barriers and energies differed from that code's by a mean 0.016 eV in r²SCAN+rVV10 (1.4% of their mean size), by 0.009 eV or less in HSE06-D3(BJ) and RPBE (under 1%), and by 0.031 eV in rev-vdW-DF2 (3%). In the 38 quickest of 64 cases that were repeated whole, r²SCAN+rVV10's values differed by a median 0.013 eV (1%). But three of those searches ended with another path or site, and had values up to fourfold, or 1.5 eV, apart. RPBE has no dispersion term, so can put a state that dispersion binds, as it does a large adsorbed molecule, far too high. The methods' agreement is therefore also counted without it. A value “on a cluster” is a hybrid's on the slab, corrected to the named method on a cluster that is cut from it, and so isn't independent of that hybrid's."], "members": [{"member": "H₂O", "r²SCAN+rVV10": -0.74, "CCSD(T) on a cluster": -0.7, "HSE06-D3(BJ)": -0.72, "rev-vdW-DF2": -0.67, "RPBE": -0.32, "ωB97M-V on a cluster": -0.71}, {"member": "NH₃", "note": "Its own record lists a doubt.", "r²SCAN+rVV10": -0.79, "CCSD(T) on a cluster": -0.75, "HSE06-D3(BJ)": -0.76, "rev-vdW-DF2": -0.77, "RPBE": -0.41, "ωB97M-V on a cluster": -0.75}], "agreement": {"margin": 0.03, "all methods but CCSD(T) on a cluster and RPBE and ωB97M-V on a cluster": {"on_each_member's_sign": {"agree": 2, "disagree": 0}, "on_each_pair's_order": {"agree": 1, "disagree": 0}}, "all methods": {"on_each_member's_sign": {"agree": 2, "disagree": 0}, "on_each_pair's_order": {"agree": 1, "disagree": 0}}, "HSE06-D3(BJ) against r²SCAN+rVV10": {"on_each_member's_sign": {"agree": 2, "disagree": 0}, "on_each_pair's_order": {"agree": 1, "disagree": 0}, "mean_difference": 0.025, "mean_absolute_difference_as_percent_of_the_mean_size": 3.3, "mean_absolute_difference_in_changes_between_members_as_percent_of_their_mean_size": 20.0}, "rev-vdW-DF2 against r²SCAN+rVV10": {"on_each_member's_sign": {"agree": 2, "disagree": 0}, "on_each_pair's_order": {"agree": 1, "disagree": 0}, "mean_difference": 0.045, "mean_absolute_difference_as_percent_of_the_mean_size": 5.9, "mean_absolute_difference_in_changes_between_members_as_percent_of_their_mean_size": 100.0}, "CCSD(T) on a cluster against r²SCAN+rVV10": {"on_each_member's_sign": {"agree": 2, "disagree": 0}, "on_each_pair's_order": {"agree": 1, "disagree": 0}, "mean_difference": 0.04, "mean_absolute_difference_as_percent_of_the_mean_size": 5.2, "mean_absolute_difference_in_changes_between_members_as_percent_of_their_mean_size": 0.0}, "RPBE against r²SCAN+rVV10": {"on_each_member's_sign": {"agree": 2, "disagree": 0}, "on_each_pair's_order": {"agree": 1, "disagree": 0}, "mean_difference": 0.4, "mean_absolute_difference_as_percent_of_the_mean_size": 52.3, "mean_absolute_difference_in_changes_between_members_as_percent_of_their_mean_size": 80.0}, "ωB97M-V on a cluster against r²SCAN+rVV10": {"on_each_member's_sign": {"agree": 2, "disagree": 0}, "on_each_pair's_order": {"agree": 1, "disagree": 0}, "mean_difference": 0.035, "mean_absolute_difference_as_percent_of_the_mean_size": 4.6, "mean_absolute_difference_in_changes_between_members_as_percent_of_their_mean_size": 20.0}}}, {"quantity": "the reaction energy, in eV", "methods_and_checks": ["Plane-wave PAW DFT on slabs in VASP 6.6.1, with no zero-point terms. A learned potential proposed the structures, r²SCAN+rVV10 converged them, and any other method is a single point on those. This sort of step missed our check against measurements. Against 4 measured apparent activation energies, of silanes with silica's OH and of water with Al–CH₃, with zero-point terms added, r²SCAN+rVV10 was off by 0.27 eV on average (31% of their mean size), and too low in 2. On the same structures the error was 0.26 eV (30%) in HSE06-D3(BJ), 0.28 eV (33%) in rev-vdW-DF2, 0.48 eV (56%) in RPBE. Of 5 differences over 0.3 eV between those cases, r²SCAN+rVV10 had the right sign in 3, and was off by 0.45 eV (55%) on average. One reference was measured in supercritical CO₂, and one is our slope through two measured rates. No barrier of a metal precursor, or on a nitride, was checked. As a rough test of energies, one molecule's ligand exchanges in r²SCAN+rVV10 released this share of a whole cycle's measured heat, which includes the film's condensation: 72% for Al₂O₃. These checks, and any counts of repeated searches, are from calculations in our DFT code, another code. On our DFT code's structures for 81 cases, VASP's barriers and energies differed from that code's by a mean 0.016 eV in r²SCAN+rVV10 (1.4% of their mean size), by 0.009 eV or less in HSE06-D3(BJ) and RPBE (under 1%), and by 0.031 eV in rev-vdW-DF2 (3%). In the 38 quickest of 64 cases that were repeated whole, r²SCAN+rVV10's values differed by a median 0.013 eV (1%). But three of those searches ended with another path or site, and had values up to fourfold, or 1.5 eV, apart. RPBE has no dispersion term, so can put a state that dispersion binds, as it does a large adsorbed molecule, far too high. The methods' agreement is therefore also counted without it. A value “on a cluster” is a hybrid's on the slab, corrected to the named method on a cluster that is cut from it, and so isn't independent of that hybrid's."], "members": [{"member": "H₂O", "r²SCAN+rVV10": -1.49, "HSE06-D3(BJ)": -1.27, "rev-vdW-DF2": -1.36, "RPBE": -1.34}, {"member": "NH₃", "note": "Its own record lists a doubt.", "r²SCAN+rVV10": -1.01, "HSE06-D3(BJ)": -0.85, "rev-vdW-DF2": -0.92, "RPBE": -0.88}], "agreement": {"margin": 0.03, "all methods but RPBE": {"on_each_member's_sign": {"agree": 2, "disagree": 0}, "on_each_pair's_order": {"agree": 1, "disagree": 0}}, "all methods": {"on_each_member's_sign": {"agree": 2, "disagree": 0}, "on_each_pair's_order": {"agree": 1, "disagree": 0}}, "HSE06-D3(BJ) against r²SCAN+rVV10": {"on_each_member's_sign": {"agree": 2, "disagree": 0}, "on_each_pair's_order": {"agree": 1, "disagree": 0}, "mean_difference": 0.19, "mean_absolute_difference_as_percent_of_the_mean_size": 15.2, "mean_absolute_difference_in_changes_between_members_as_percent_of_their_mean_size": 12.5}, "rev-vdW-DF2 against r²SCAN+rVV10": {"on_each_member's_sign": {"agree": 2, "disagree": 0}, "on_each_pair's_order": {"agree": 1, "disagree": 0}, "mean_difference": 0.11, "mean_absolute_difference_as_percent_of_the_mean_size": 8.8, "mean_absolute_difference_in_changes_between_members_as_percent_of_their_mean_size": 8.3}, "RPBE against r²SCAN+rVV10": {"on_each_member's_sign": {"agree": 2, "disagree": 0}, "on_each_pair's_order": {"agree": 1, "disagree": 0}, "mean_difference": 0.14, "mean_absolute_difference_as_percent_of_the_mean_size": 11.2, "mean_absolute_difference_in_changes_between_members_as_percent_of_their_mean_size": 4.2}}}]}